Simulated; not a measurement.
{"subject": "Diffusion of one Cu adatom on two layers of pseudomorphic Ru on Cu(111)", "series": ["Adatoms on two layers of pseudomorphic Ru on Cu(111), in which the adatom changes", "Cu adatoms on Cu(111), with a pseudomorphic cap beneath them, in which the cap changes"], "method": {"PBEsol": "Plane-wave PAW in the DFT code, with a cutoff of 420 eV (the middle of a smooth one), 3 × 3 k-points centred on Γ, Gaussian smearing of 0.15 eV extrapolated to zero, and a dipole correction. Sites and saddles were run without spin, unless a test of each found a lower magnetic state. Each site and saddle is converged to 0.03 eV/Å on DFT's own forces, and each saddle's DFT curvature along its path is negative or nearly zero, unless a doubt says otherwise. Forces had an SCF tolerance of 1e-6 eV an atom, which is looser than the default. Each energy had the default, and the program's search for lower electronic states. In a magnetic slab that search keeps the order of the slab's moments.", "r²SCAN+rVV10": "Converged in the same way at its own lattice constant (-0.1%), with a cutoff of 450 eV. Its points began at PBEsol's, and it had no search of its own for other sites or paths.", "RPBE": "Converged in the same way at its own lattice constant (+3.1%), with a cutoff of 420 eV. PBEsol's points didn't give its barriers, so it had a search of its own, from those paths.", "search": "The learned potential PET-MAD-S v1.6.0 and then PET-OMAD-S v1.0.0, corrected to this case's 34 PBEsol points, proposed the structures. From 10 unlike places it found 8 sites and traced 6 paths between sites, and 5 exchanges with one surface atom, of which DFT followed the lowest if it came within about 0.6 eV of the hops. Every energy here is DFT's, but which sites a saddle joins, and the stability of each point in other directions, rest on that corrected potential. An exchange that DFT didn't follow can still end far below the adatom's lowest site.", "left_out": "The energies have no zero-point or thermal part, and no spin–orbit coupling. The cell is neutral, and the surface has no defects but those named."}, "known_errors": ["No measurement on a strained, capped, alloyed or partly covered metal was compared. Against 87 measured barriers on flat faces, mostly of metals, r²SCAN+rVV10's median error is 26% (0.08 eV), more often too high than too low, which misses our mark of 20%. Between cases that share an adatom or a substrate and differ by over 0.1 eV, it has the right order in 169 of 186 pairs, with a mean error of 47% of the mean difference. The measurements have errors too, and those of different laboratories sometimes differ severalfold. On the 67 that all three have, the median errors are 25% in r²SCAN+rVV10, 26% in PBEsol and 19% in RPBE.", "Against 26 measured adsorption energies of metal atoms, nearly all on metals, r²SCAN+rVV10's median error is 26% (0.53 eV; always guessing the measured median gives 15%), and it binds too strongly in 21. That misses our mark of 10%.", "A harder search from other starts, begun on another potential, was made for 24 random cases of this sort. It changed none of 31 barriers by over 0.03 eV, and 2 more had a value in only one of the searches. Rearranged structures are only met by chance, and it met one over 0.1 eV below the usual search's lowest in 1 of those cases. In one its lowest site was 1.6 eV (20%) higher.", "In 15 random cases on flat metals, two more layers with a finer k-mesh and more vacuum changed barriers by a mean of 0.01 eV (2% of their mean size) and at most 0.03 eV, and adsorption energies by a mean of 0.04 eV (1% or less of their mean size) and at most 0.14 eV. In 1 case the larger cell gave no barrier. In one more the two cells' lowest sites were unlike structures, 2.8 eV apart.", "In 11 random cases on flat metals, a wider cell changed barriers by a mean of 0.01 eV (3% of their mean size) and at most 0.07 eV, and adsorption energies by a mean of 0.04 eV (1% of their mean size) and at most 0.11 eV. In one more the two cells' lowest sites were unlike structures, 1.1 eV apart."], "meanings": "An adsorption energy is from the clean slab and the free atom, and is negative where the atom binds. A barrier for hopping is the highest saddle on the lowest route that was found from the adatom's lowest site to a copy of it, less that site's energy. A structure counts as rearranged, and not as a site, if an atom of the slab has left its place, or if the adatom lies over 2 Å below where it would touch the slab from above (by covalent radii).", "doubts": ["Some of these results are doubtful; see the notes after them."], "energies_eV": {"adsorption energy": {"PBEsol": -3.755, "r²SCAN+rVV10": -3.786, "RPBE": -2.863}}, "not_found": ["The barrier for hopping in the easiest direction isn't given in PBEsol and r²SCAN+rVV10, as PBEsol's lowest route is at its top mostly a shift of the whole reconstructed layer, and not a move of the adatom. That route's top lies 0.87 and 0.59 eV above the site.", "The barrier for hopping in the easiest direction isn't given in RPBE, as RPBE's lowest route is at its top mostly a shift of the whole reconstructed layer, and not a move of the adatom. That route's top lies 0.86 eV above the site."], "agreement_between_methods": ["The adsorption energy spans 0.923 eV among these 3 methods, or 27% of their mean size.", "They agree on the sign of each energy that more than one of them gives."], "sites_and_saddles_in_PBEsol": {"lowest site": {"nearest_neighbours_A": "1 Ru at 2.50, 1 Ru at 2.51, 1 Ru at 2.58, 1 Ru at 2.67", "height_over_the_clean_slab's_outermost_atom_A": 1.89, "most_displaced_atom_of_the_slab": "Ru, by 0.96 Å, with its neighbours 2 Ru at 2.52, 4 Ru at 2.58, 1 Cu at 2.58, 2 Ru at 2.62 Å", "adatom's_Bader_charge_e": 0.09, "adatom's_Hirshfeld_moment_muB": 0.0, "atoms_around_the_adatom_A": "Cu 0.00 0.00 0.00; Ru 1.27 -0.39 -2.12; Ru -1.28 -0.39 -2.12; Ru 0.00 -2.36 -1.04; Ru 0.00 1.90 -1.87; Ru 2.52 -2.35 -1.05; Ru -2.52 -2.35 -1.05; Ru 2.52 1.90 -1.89; Ru -2.52 1.90 -1.89"}, "saddle of the hop, whose barrier isn't given": {"energy_over_the_lowest_site_eV": 0.866, "nearest_neighbours_A": "1 Ru at 2.43, 1 Ru at 2.55, 1 Ru at 2.65, 1 Ru at 2.68, 1 Ru at 2.90", "height_over_the_clean_slab's_outermost_atom_A": 1.99, "most_displaced_atom_of_the_slab": "Ru, by 1.26 Å, with its neighbours 1 Ru at 2.50, 1 Ru at 2.53, 1 Ru at 2.54, 1 Ru at 2.56, 1 Ru at 2.60, 1 Ru at 2.61, 1 Ru at 2.66 Å", "adatom's_Bader_charge_e": 0.09, "adatom's_Hirshfeld_moment_muB": 0.0, "adatom's_rough_share_of_the_motion_along_the_path": 0.06, "atoms_around_the_adatom_A": "Cu 0.00 0.00 0.00; Ru 0.26 0.46 -2.38; Ru -2.16 0.38 -1.30; Ru -1.01 -1.70 -1.77; Ru 1.50 -1.71 -1.42; Ru -0.85 2.50 -1.19; Ru 2.86 0.28 -2.15; Ru 1.50 2.64 -2.15; Ru -3.34 -1.82 -0.78"}, "other site 1": {"energy_over_the_lowest_site_eV": 0.002, "nearest_neighbours_A": "1 Ru at 2.50, 1 Ru at 2.51, 1 Ru at 2.58, 1 Ru at 2.67", "height_over_the_clean_slab's_outermost_atom_A": 1.89, "most_displaced_atom_of_the_slab": "Ru, by 0.95 Å, with its neighbours 2 Ru at 2.52, 2 Ru at 2.55, 2 Ru at 2.60, 1 Ru at 2.61, 1 Ru at 2.62 Å", "adatom's_Bader_charge_e": 0.09, "adatom's_Hirshfeld_moment_muB": 0.0, "atoms_around_the_adatom_A": "Cu 0.00 0.00 0.00; Ru -1.27 -0.39 -2.12; Ru 1.28 -0.39 -2.12; Ru 0.00 -2.36 -1.04; Ru 0.00 1.90 -1.88; Ru -2.52 -2.35 -1.05; Ru 2.52 -2.34 -1.05; Ru -2.52 1.90 -1.89; Ru 2.52 1.90 -1.89"}}, "in_the_other_searches": {"RPBE": {"lowest site": {"nearest_neighbours_A": "1 Ru at 2.56, 1 Ru at 2.57, 1 Ru at 2.66, 1 Ru at 2.79", "size_of_the_adatom's_moment_muB": 0.0}, "saddle of the easiest hop": {"place": "0.3 Å from a bridge", "nearest_neighbours_A": "1 Ru at 2.52, 1 Ru at 2.58, 1 Ru at 2.66", "size_of_the_adatom's_moment_muB": 0.0}}}, "clean_surface": {"work_function_eV": {"PBEsol": 5.07, "r²SCAN+rVV10": 5.09, "RPBE": 4.71}, "top_layer's_d_band_centre_from_the_Fermi_level_eV": {"PBEsol": {"Ru": -1.83}}, "largest_Hirshfeld_moment_of_an_atom_muB": {"PBEsol": 0.0, "r²SCAN+rVV10": 0.29, "RPBE": 0.0}}, "free_atom": {"moment_muB": {"PBEsol": 1.0, "r²SCAN+rVV10": 1.0, "RPBE": 1.0}}, "notes_on_the_results": {"doubts": ["At the lowest site an atom far from the adatom has moved by 0.9 Å, so its energy probably depends on the cell's size.", "At the saddle of the hop an atom far from the adatom has moved by 0.9 Å, so its energy probably depends on the cell's size.", "At the other site 1 an atom far from the adatom has moved by 0.9 Å, so its energy probably depends on the cell's size.", "The clean slab is magnetic in r²SCAN+rVV10 (up to 0.29 μB on an atom), but not in PBEsol and RPBE. That magnetism may be an error of the functional, which its values then carry."]}, "run_times": ["r²SCAN+rVV10 relaxation of a bulk metal in the DFT code (1 atoms): 8 s on 8 vCPUs (AMD EPYC).", "r²SCAN+rVV10 relaxation of a clean slab (80 atoms): 1,021 s on 16 vCPUs (AMD EPYC).", "PBEsol relaxation of a bulk metal in the DFT code (1 atoms): 7 s on 8 vCPUs (AMD EPYC).", "PBEsol relaxation of a clean slab, 2 runs (80 atoms): 66 to 349 s each on 16 vCPUs (AMD EPYC).", "search for sites and paths on the learned potential PET-MAD-S v1.6.0 (81 atoms): 507 s on 8 vCPUs (AMD EPYC).", "PBEsol single points that steer the search in the DFT code, 5 runs (81 atoms): 84 to 229 s each on 16 vCPUs (AMD EPYC).", "search for sites and paths on the learned potential PET-OMAD-S v1.0.0, corrected to the DFT points so far, 5 runs (81 atoms): 124 to 1,208 s each on 8 vCPUs (AMD EPYC, Intel Xeon).", "PBEsol points that settle a minimum, and its search for lower states, in the DFT code, 2 runs (81 atoms): 399 to 472 s each on 16 vCPUs (AMD EPYC, Intel Xeon).", "PBEsol points that settle a saddle, and its search for lower states, in the DFT code, 3 runs (81 atoms): 453 to 516 s each on 16 vCPUs (AMD EPYC).", "PBEsol single point of a clean slab, with the search for lower states, in the DFT code (80 atoms): 402 s on 16 vCPUs (AMD EPYC).", "PBEsol states of a free atom in the DFT code (1 atoms): 11 s on 8 vCPUs (AMD EPYC).", "r²SCAN+rVV10 single point of a clean slab, with the search for lower states, in the DFT code (80 atoms): 673 s on 16 vCPUs (AMD EPYC).", "r²SCAN+rVV10 states of a free atom in the DFT code (1 atoms): 31 s on 8 vCPUs (AMD EPYC).", "r²SCAN+rVV10 points that settle a minimum, and its search for lower states, in the DFT code, 2 runs (81 atoms): 904 to 1,327 s each on 16 vCPUs (AMD EPYC).", "r²SCAN+rVV10 points that settle a saddle, and its search for lower states, in the DFT code, 3 runs (81 atoms): 1,473 to 2,011 s each on 16 vCPUs (AMD EPYC).", "RPBE relaxation of a bulk metal in the DFT code (1 atoms): 6 s on 8 vCPUs (AMD EPYC).", "RPBE relaxation of a clean slab, 2 runs (80 atoms): 62 to 290 s each on 16 vCPUs (AMD EPYC).", "RPBE single point of a clean slab, with the search for lower states, in the DFT code (80 atoms): 439 s on 16 vCPUs (AMD EPYC).", "RPBE states of a free atom in the DFT code (1 atoms): 11 s on 8 vCPUs (AMD EPYC).", "RPBE points that settle a minimum, and its search for lower states, in the DFT code, 2 runs (81 atoms): 449 to 542 s each on 16 vCPUs (AMD EPYC).", "RPBE points that settle a saddle, and its search for lower states, in the DFT code, 4 runs (81 atoms): 273 to 724 s each on 16 vCPUs (AMD EPYC, Intel Xeon).", "search for sites and paths on the learned potential PET-OMat-S v1.0.0, corrected to the DFT points so far, 4 runs (81 atoms): 163 to 817 s each on 8 vCPUs (AMD EPYC, Intel Xeon).", "RPBE single points that steer the search in the DFT code, 2 runs (81 atoms): 144 to 223 s each on 16 vCPUs (AMD EPYC).", "PBEsol relaxation of a clean slab (80 atoms): 15 s on one H100.", "PBEsol single point of a clean slab, with the search for lower states, in the DFT code (80 atoms): 29 s on one H100.", "r²SCAN+rVV10 relaxation of a clean slab (80 atoms): 19 s on one H100.", "r²SCAN+rVV10 single point of a clean slab, with the search for lower states, in the DFT code (80 atoms): 31 s on one H100.", "RPBE relaxation of a clean slab (80 atoms): 11 s on one H100.", "RPBE single point of a clean slab, with the search for lower states, in the DFT code (80 atoms): 27 s on one H100."]}